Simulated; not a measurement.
{"formula": "Ca4NpN5", "space_group": "I4/m", "property": "spin–orbit splittings at the band edges", "method": {"name": "r²SCAN with spin–orbit coupling", "program": "dft", "known_error": "In our tests on 11 semiconductors with no atom heavier than tellurium, r²SCAN's split-off energies were typically 5% under the measured ones (in Carrier and Wei, arXiv:cond-mat/0403409), while its gaps are usually too narrow, and its spin splittings have had only one test against measurement (Sakano et al., arXiv:1205.3005)."}, "notes": ["The bands, and so the gap, were made self-consistent with spin–orbit coupling, with no atom moved.", "The crystal has an inversion, which with time reversal keeps every level twofold, so no band's spins are split.", "Coordinates of k are in the reciprocal axes of the conventional cell.", "The remaining notes are on the crystal's structure and ground state.", "The gap in r²SCAN is typically 20 to 30% too narrow, by our tests.", "With spin–orbit coupling a gap in r²SCAN is usually too narrow, so it needn't be nearer the real one than the gap without."], "values": {"r²SCAN_gap_without_the_coupling_eV": 1.14, "r²SCAN_gap_with_the_coupling_eV": 0.84, "valence_top_at": "zone-boundary point k = (0.5, 0.5, 0)", "conduction_bottom_at": "zone-boundary point k = (0.5, 0, 0.5)", "valence_spin_splitting_meV": 0, "valence_spin_splitting_coefficient_α_eV_Å": 0, "conduction_spin_splitting_meV": 0, "conduction_spin_splitting_coefficient_α_eV_Å": 0}, "structure": {"cell": {"a": 7.703, "c": 4.903}, "sites": [["Ca", "8h", 0.2029, 0.3982, 0], ["Np", "2a", 0, 0, 0], ["N", "2b", 0, 0, 0.5], ["N", "8h", 0.0797, 0.7445, 0]], "relaxed_in": "r²SCAN", "starting_structure": "a calculated one from the Alexandria database"}, "ground_state": {"method": "r²SCAN", "program": "dft", "energy_above_hull_meV_per_atom": 0, "magnetic_order": "none"}, "notes_on_the_results": {"notes": ["Without the coupling, neither edge is a threefold level that lies clear of the other bands, so no split-off energy is given."]}, "run_times": {"this_property": ["r²SCAN+SOC single point with band energies (10 atoms, 81 k-points, with a search for the band edges over many further k-points): 72 s on 16 vCPUs (Intel Xeon)."]}}